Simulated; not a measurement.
{"formula": "BiCuOSe", "space_group": "P4/nmm", "property": "the band gap in LAK, TASK, mTASK or HLE17, semilocal stand-ins for a hybrid", "method": {"name": "a meta-GGA made for gaps, starting from the crystal as relaxed in r²SCAN", "program": "VASP 6.6.1", "settings": {"functional": "TASK"}, "run_in": "TASK", "in_general": "Each meta-GGA is self-consistent on the ground state's structure and magnetic order, without spin–orbit coupling. In our tests against measured gaps, mean errors for s–p semiconductors and wide-gap insulators were: TASK +0.1 and −0.5 eV, mTASK +0.4 and +0.5, LAK −0.2 and −2.4, HLE17 −0.3 and −1.7, and r²SCAN −0.6 and −2.5. All were low for oxides with empty d shells, and TASK averaged −0.7 in oxides and fluorides. VASP gives the levels, and our own scripts find the band edges. Any check in GPAW calls Libxc through a wrapper of our own for LAK and HLE17, and makes some of its PAW files afresh.", "caveats": ["With Tl, Pb or Bi, TASK's gaps lay 0.9 eV over the measured ones on average in our 15 tests, partly for want of spin–orbit coupling."]}, "notes": ["With Tl, Pb or Bi, TASK's gaps lay 0.9 eV over the measured ones on average in our 15 tests, partly for want of spin–orbit coupling."], "structure": {"origin_choice": 2, "cell": {"a": 3.916, "c": 9.035}, "sites": [["Bi", "2c", 0.25, 0.25, 0.3612], ["Cu", "2a", 0.75, 0.25, 0], ["O", "2b", 0.75, 0.25, 0.5], ["Se", "2c", 0.25, 0.25, 0.8276]], "relaxed_in": "r²SCAN", "starting_structure": "a calculated one from the Materials Project"}, "values": {"band_gap_in_TASK_in_eV": 0.95, "excess_of_the_least_direct_gap_over_the_band_gap_in_TASK_in_eV": 0.07}, "notes_on_the_results": {"notes": ["Band gap in TASK, by VASP, on the structure that r²SCAN gave: 0.95 eV, indirect, from a point near k = (0.19, 0.17, 0.03) to Γ. The least direct gap is 1.01 eV, at Z. Here k is in the reciprocal axes of the conventional cell.", "Band gap in r²SCAN itself, by our DFT code in the ground state: 0.56 eV, indirect, from a point near k = (0.19, 0.17, 0.01) to Z."]}, "run_times": {"this_calculation": ["VASP, TASK ground state and band-edge search (8 atoms, 128 k-points): 4.8 min on 16 vCPUs (AMD EPYC)."]}}